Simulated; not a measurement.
{"formula": "LaOBr", "space_group": "P4/nmm", "property": "relaxed structure and ground state", "method": {"name": "B3LYP", "program": "dft", "in_general": "The crystal is relaxed with density functional theory in a plane-wave PAW code, using B3LYP, a hybrid functional that was fitted to molecules, with a fifth of exact exchange, with spin. DFT starts from a learned potential's guess (PET-MAD or PET-OMat) where that lies near the starting structure, and from the starting structure too where the guess goes far. A few collinear magnetic orders are tried wherever a moment survives, and the relaxation keeps the starting symmetry unless such an order lowers it. All this is at 0 K, for perfectly ordered crystals, without zero-point energy, spin–orbit coupling, a Hubbard U or long-range dispersion forces. Here r²SCAN relaxes each crystal first and searches its magnetic orders. B3LYP then relaxes it again on a coarser k-mesh, and its energy is corrected to the usual mesh by the change that r²SCAN shows between the two. In HSE06, where we tested it, that leaves an error of about 2 meV per atom in an insulator, and up to 20 in a metal. Where both functionals give a crystal no moments and a gap of over 0.15 eV, and r²SCAN shows that the coarser mesh displaces its structure, that is corrected in the same way."}, "structure": {"origin_choice": 2, "cell": {"a": 4.11, "c": 12.106}, "sites": [["La", "2c", 0.25, 0.25, 0.1017], ["O", "2a", 0.75, 0.25, 0], ["Br", "2c", 0.25, 0.25, 0.759]], "relaxed_in": "B3LYP", "starting_structure": "a measured one from the Crystallography Open Database", "before_relaxation": {"space_group": "P4/nmm", "origin_choice": 2, "cell": {"a": 4.159, "c": 7.392}, "sites": [["La", "2c", 0.25, 0.25, 0.1622], ["O", "2a", 0.75, 0.25, 0], ["Br", "2c", 0.25, 0.25, 0.6349]]}}, "values": {"volume_Å3_per_atom": 34.08, "density_g_per_cm3": 3.81, "formation_energy_eV_per_atom": -3.291, "band_gap_eV": 6.07, "least_direct_gap_eV": 6.07, "magnetic_order": "none"}, "measured": ["The calculation began from the structure of COD 1530049 (Haeuseler and Jung, Materials Research Bulletin 21, 1291, 1986)."], "notes_on_the_results": {"notes": ["Relaxed LaOBr: space group P4/nmm, 6 atoms in the primitive cell, 34.08 Å³ per atom, 3.81 g/cm³", "Neighbours: La has 4 O at 2.40 Å and 4 Br at 3.36 Å [1 more Br at 4.15 Å]. O has 4 La at 2.40 Å. Br has 4 La at 3.36 Å. The shortest La–La distance is 3.81 Å.", "The strongest bonds, judged by their lengths, form layers, and the shortest contact between those is Br–Br at 6.91 Å.", "Formation energy: −3.291 eV per atom, from double hcp La (space group P6_3/mmc), O₂ molecules and solid Br₂ (space group Cmce).", "Magnetism: no moments.", "r²SCAN had relaxed the crystal to 21.87 Å³ per atom.", "Band gap (B3LYP): 6.07 eV, direct, at Γ. On this structure r²SCAN's gap is 4.60 eV, and direct."]}, "run_times": {"this_calculation": ["r²SCAN single point, 4 runs (6 atoms): from 6 s (16 k-points) to 9 s (243 k-points) on 4 vCPUs, summing to 31 s.", "r²SCAN relaxation (6 atoms, 64 k-points, 6 steps): 6 s on 4 vCPUs (AMD EPYC).", "B3LYP relaxation, 2 runs (6 atoms): 25 s (16 k-points, 2 steps) and 50 s (32 k-points, 19 steps) on 16 vCPUs (AMD EPYC).", "r²SCAN single point with band energies, 2 runs (6 atoms, 50 k-points): 4 s (bands at 3 k-points) and 6 s (bands at 40 k-points) on 4 vCPUs (AMD EPYC).", "B3LYP single point (6 atoms, 36 k-points): 6 s on 16 vCPUs (Intel Xeon).", "Together these used 25 vCPU-minutes."]}}